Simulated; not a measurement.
{"formula": "Rb2NpI2Br4", "space_group": "C2/m", "property": "magnetic ground state among collinear orders", "method": {"name": "r²SCAN+rVV10", "program": "dft", "known_error": "On compounds of Ce, Yb and the actinides in our tests, it told rightly whether a magnet has a net moment or is an antiferromagnet in 29 of 41, and gave moments to 30 of 43 that have no magnetic order."}, "notes": ["The moments are spins alone, and a site's is that within a sphere whose radius is about 0.4 of its atom's shortest bond.", "The values with spin–orbit coupling rest on a further run, with no atom moved and the spins started along c. All the others leave it out. A small change in an actinide's spin doesn't show that the coupling matters little.", "A partly filled 5f shell has several states in r²SCAN, and a calculation can end in one that is up to 0.1 eV per atom above the lowest, with another gap and another ranking of the magnetic orders. An order of the 5f electrons can distort a crystal far more here than it really does: in our tests it strained a cubic one by 3.5%.", "The moments on neptunium are the spins alone, without the orbital moment, which opposes the spin and is usually as large or larger. The real moments on neptunium, and their order, may be quite different, or they may vanish.", "r²SCAN puts the filled 5f levels of neptunium too high and the empty ones too low, so the real gap may be much wider than r²SCAN's, as it was by 1.5 to 2 eV in our tests of three dioxides.", "With spin–orbit coupling a gap in r²SCAN+rVV10 is usually too narrow, so it needn't be nearer the real one than the gap without."], "caution": "Some of these results are doubtful; see the notes after them.", "structure": {"cell": {"a": 13.772, "b": 7.681, "c": 7.815, "beta": 123.07}, "sites": [["Rb", "4i", 0.2439, 0, 0.7064], ["Np", "2a", 0, 0, 0], ["I", "4i", 0.2574, 0, 0.1905], ["Br", "8j", 0.0325, 0.2493, 0.2802]], "relaxed_in": "r²SCAN+rVV10", "starting_structure": "a calculated one from the Alexandria database"}, "values": {"magnetic_order": "antiferromagnetic", "kind_of_order_is_decided_in_this_method": false, "net_moment_μB_per_formula_unit": 0.0, "site_moments_μB": {"Np": [2.98, -2.98], "I": [0.03, -0.03]}, "with_spin_orbit": {"sizes_of_spin_moments_μB": {"Np": 2.83}}, "without_it_on_the_same_k_points": {"sizes_of_spin_moments_μB": {"Np": 2.98}}, "list_of_orders_from_another_structure_or_filling": [{"order": "the ground state's order (spins opposed in half of the Np–Np pairs at 7.67 Å and half at 7.99 Å)", "energy_meV_per_magnetic_atom": -454}, {"order": "spins opposed in all of the Np–Np pairs at 7.67 Å and half at 7.99 Å", "energy_meV_per_magnetic_atom": -2.2}, {"order": "spins opposed in none of the Np–Np pairs at 7.67 Å and all at 7.99 Å", "energy_meV_per_magnetic_atom": -0.4}, {"order": "parallel spins", "energy_meV_per_magnetic_atom": 0}]}, "ground_state": {"method": "r²SCAN+rVV10", "program": "dft", "energy_above_hull_meV_per_atom": 23}, "notes_on_the_results": {"notes": ["By their coarse meshes of k-points, the list's energies can be several meV off.", "The crystal's relaxation began in space group I4/mmm with 9 atoms in the primitive cell, and didn't keep that symmetry.", "The magnetic order is undecided, since the lowest states are too close to rank with confidence. One of them has a net moment of 3.0 μB per formula unit, and the values are for another. Spins are parallel out to 7.68 Å, and opposed in all of the Np–Np pairs at 7.82 Å and in all at 7.88 Å. With its spins parallel, the net moment is 3.00 μB per formula unit, which counts the spin outside the spheres too.", "This is the lowest state found from four collinear starts. The list's distances and energies, per Np, are from rougher runs with fewer k-points, on the structure to which parallel spins first relaxed. With the two compared states relaxed and with the full k-points, this state lies 0.3 meV per Np below parallel spins. The gap depends on the order: in r²SCAN+rVV10 and on the same k-points, another state, with a net moment of 3.0 μB per formula unit, has a gap that is 0.12 eV narrower.", "Parallel spins gain 545 meV per Np by a distortion that changes the crystal's symmetry, to which an opposed order led, and the comparison allows for that. Much of that gain may come from another filling of the f orbitals, and not from the atoms' moves.", "The list is from before parallel spins gained 545 meV per Np, so its differences hold much of that gain, and aren't couplings of the spins."]}}